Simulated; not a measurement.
{"formula": "Sc6Ga2C", "space_group": "Fm-3m", "property": "electric field gradients and quadrupole couplings", "method": {"name": "r²SCAN", "program": "dft", "known_error": "In our tests on 74 crystals, none a known magnet or with a U, 83 quadrupole couplings lay typically 10% from the measured ones, but small ones can be far off, and in four salts with nearly degenerate d orbitals Fe's Mössbauer splittings were mostly 1.6 to 3 times too large."}, "notes": ["The gradients are for atoms at rest. Vzz is the tensor's principal value of largest size. A coupling is the size of eQVzz/h, for the isotope's tabulated quadrupole moment Q (Stone, IAEA, INDC(NDS)-0833, 2021).", "The gradients are those of the magnetic state, whose order, uneven filling of the orbitals or slight distortion can give a site a gradient or an asymmetry that the structure's symmetry forbids. Where it makes a site's atoms differ, the largest is given. An NQR line leaves out the hyperfine field of that order, which would split it."], "caution": "The crystal's structure or ground state is in some doubt; see the notes after the results.", "values": {"sites": {"Sc": {"Vzz_1e21_V_per_m2": -6.07, "asymmetry": 0.0, "Vzz_axis": "along ⟨100⟩ (towards a neighbouring C)", "isotope": "45Sc", "quadrupole_coupling_size_MHz": 32.3, "highest_NQR_line_MHz": 6.92}, "Ga": {"Vzz_1e21_V_per_m2": 0.0}, "C": {"Vzz_1e21_V_per_m2": 0.0}}}, "structure": {"cell": {"a": 8.867}, "sites": [["Sc", "24e", 0.247, 0, 0], ["Ga", "8c", 0.25, 0.25, 0.25], ["C", "4a", 0, 0, 0]], "relaxed_in": "r²SCAN", "starting_structure": "a calculated one from the Alexandria database"}, "ground_state": {"method": "r²SCAN", "program": "dft", "energy_above_hull_meV_per_atom": 33, "magnetic_order": "ferromagnetic", "kind_of_order_is_decided_in_this_method": false}, "notes_on_the_results": {"notes": ["Among the atoms of Sc, Vzz lies along 3 different directions.", "The remaining notes are on the crystal's structure and ground state.", "The magnetic order is undecided, since the lowest states are too close to rank with confidence. DFT often gives a metal weak moments that the real one lacks, so this one's may not be real."]}, "run_times": {"this_property": ["r²SCAN single point with electric field gradients (9 atoms, 13×13×13 k-mesh, spin-polarised): 19 s on 16 vCPUs (AMD EPYC).", "r²SCAN single point with electric field gradients (9 atoms, 10×10×10 k-mesh, spin-polarised): 29 s on 4 vCPUs (AMD EPYC).", "Together these used 7.0 vCPU-minutes."]}}